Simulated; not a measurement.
{"formula": "FeIn2Te4", "space_group": "I-42m", "property": "orbital make-up of the electronic states", "method": {"name": "r²SCAN+rVV10, with Löwdin's projections of the states", "program": "our DFT code", "known_error": "In our tests on 61 crystals, our DFT code and VASP agreed within 0.05 eV on a centre and 1 point on a share nine times in ten, but another choice of orbitals often changes a share by 10 to 60% of itself, and typically moves a centre by 0.1 eV, or by 0.3 for an early metal's d and 0.7 for a metal's p."}, "notes": ["Our DFT code projects the states on free atoms' orbitals, made orthogonal by Löwdin's method, and our own script averages over energy, so counts and shares are approximate.", "A shell's centre is the mean energy of the middle 80% of its filled states, over all its element's atoms, and its marks are the means around their 10% and 90% points. Its count includes its share of the bonds, so a formally empty shell has one too.", "Energies are from the valence-band top, and states are counted down to −12 eV, or −17 for In 5s, In 5p, Te 5s and Te 5p. A shell may have gaps between its marks, so its centre is a mean and needn't be a level. Weight in a distant band can pull a mark far out, and the centre too.", "The shares of the highest filled and the lowest empty state are means over any states that are degenerate with them. Those within 0.3 eV can differ, since a flatter band nearby can outweigh that state.", "The rest of the states lies in shells that aren't named, such as most elements' outer s, or in no orbital, as between the atoms. Most metals' empty p shells aren't projected on, so their neighbours' counts and shares take in part of that weight.", "These states are calculated without spin–orbit coupling, which would split In 5p and Te 5p.", "The remaining notes are on the crystal's structure and ground state.", "Without a U, the gap in r²SCAN+rVV10 of a compound with moments on an open d shell can be several times too narrow.", "r²SCAN+rVV10 can choose the wrong magnetic order, or give one to a crystal that really has none."], "values": {"filled_shells": {"Fe 3d": {"electrons_per_atom": 6.5, "centre_eV": -3.01, "lower_mark_eV": -4.2, "upper_mark_eV": -0.4}, "In 5s": {"electrons_per_atom": 1.1, "centre_eV": -6.12, "lower_mark_eV": -11.4, "upper_mark_eV": -3.5}, "In 5p": {"electrons_per_atom": 1.7, "centre_eV": null, "lower_mark_eV": null, "upper_mark_eV": -1.5}, "Te 5s": {"electrons_per_atom": 1.7, "centre_eV": -11.06, "lower_mark_eV": -11.7, "upper_mark_eV": -7.7}, "Te 5p": {"electrons_per_atom": 4.4, "centre_eV": -2.46, "lower_mark_eV": -5.0, "upper_mark_eV": -0.9}}, "shares_within_0.3_eV_of_the_valence_band_top_percent": {"Fe 3d": 76, "Te 5p": 13, "In 5p": 5, "In 5s": 3, "the rest": 2}, "shares_within_0.3_eV_of_the_conduction_band_bottom_percent": {"Fe 3d": 66, "Te 5p": 13, "In 5s": 12, "Te 5s": 3, "In 5p": 3, "the rest": 4}, "shares_of_the_highest_filled_state_percent": {"Fe 3d": 73, "Te 5p": 16, "In 5p": 8, "In 5s": 1, "the rest": 2}, "shares_of_the_lowest_empty_state_percent": {"Fe 3d": 45, "In 5s": 25, "Te 5p": 17, "Te 5s": 7, "the rest": 4}}, "structure": {"cell": {"a": 6.184, "c": 12.342}, "sites": [["Fe", "2a", 0, 0, 0], ["In", "4d", 0, 0.5, 0.25], ["Te", "8i", 0.2398, 0.2398, 0.3924]], "relaxed_in": "r²SCAN+rVV10", "starting_structure": "a calculated one from the Alexandria database"}, "ground_state": {"method": "r²SCAN+rVV10", "program": "our DFT code", "energy_above_hull_meV_per_atom": 28, "magnetic_order": "antiferromagnetic"}, "notes_on_the_results": {"notes": ["Part of In 5p lies far down, among the s bands, which pull its lower mark down to −11.1 eV, and can pull its centre too, which comes out at −4.57 eV, so neither is given as a value."]}, "run_times": {"this_property": ["Our DFT code, r²SCAN+rVV10 single point with density of states (14 atoms, 6×6×6 k-mesh, 10×10×10 k-mesh for the density of states, spin-polarised): 6.8 min on 16 vCPUs (AMD EPYC)."]}}